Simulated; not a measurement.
{"formula": "BiTeI", "space_group": "P2_1/m", "property": "point defect", "of": {"defect": "Pr on Bi's site"}, "method": {"name": "HSE06 supercell at one k-point, with the atoms held where r²SCAN+rVV10 left them after a search in PBEsol, and corrected for its size, with the 4f electrons of Pr held in the core, as many as Pr³⁺ has", "program": "VASP 6.6.1, with our DFT code for the band gap and the permittivities, and pydefect 0.10.1 for the correction", "known_error": "This sort of defect wasn't checked systematically, but donors' levels deeper than 0.1 eV were 0.3 eV from measured ones on average, and anion vacancies' 0.5 eV; any level at which the 4f shell of Pr gains or loses an electron is missing, and so is any charge that needs one."}, "notes": ["Charges from +2 to −2 were calculated, in a supercell of 48 atoms whose images lie 13.5 Å apart. There, at one mean-value k-point, away from Γ, VASP relaxed 15 defect structures with PBEsol, and then, with r²SCAN+rVV10, the best at each charge that the defect held. A relaxation stops, often at its first step in the second functional, once it is predicted to gain under 4 meV more in the first or 8 meV in the second, and that gain is counted. One that runs out of steps may have up to 50 meV left. The size correction (after Kumagai and Oba) uses a static permittivity of 8 to 36 by axis.", "The 4f electrons of Pr are held in the core, so any band edge, level or trapping that they would bring is left out.", "An electron that might trap itself beside it wasn't sought. Only the nearest neighbours are listed, so longer bonds may be left out.", "The remaining notes are on the crystal's structure and ground state.", "Without spin–orbit coupling, the gap in r²SCAN+rVV10 of a compound of Pb, Bi or Po can be far wider than the real one, as it is in PbTe and Bi₂Te₃.", "With spin–orbit coupling a gap in r²SCAN+rVV10 is usually too narrow, so it needn't be nearer the real one than the gap without."], "values": {"host_band_gap_eV": 1.73, "stable_charges": [0], "transition_levels": []}, "structure": {"cell": {"a": 6.97, "b": 4.36, "c": 7.677, "beta": 90.81}, "sites": [["Bi", "2e", 0.0129, 0.25, 0.2288], ["Te", "2e", 0.7359, 0.25, 0.9208], ["I", "2e", 0.273, 0.25, 0.5887]], "relaxed_in": "r²SCAN+rVV10", "starting_structure": "a calculated one from the Alexandria database"}, "ground_state": {"method": "r²SCAN+rVV10", "program": "our DFT code", "energy_above_hull_meV_per_atom": 10, "magnetic_order": "none"}, "notes_on_the_results": {"notes": ["VASP then ran HSE06 on one of the defect's structures and on the perfect cell, with the atoms held. Those are the states that were stable in r²SCAN or might become so, and the hybrid hasn't tested any other charge. The valence-band top is the perfect cell's highest level, moved by r²SCAN's step from its k-point to the true top, and the gap of 1.7 eV is HSE06's by our DFT code. These values leave out spin–orbit coupling, which narrows the ground state's gap by 1.02 eV.", "The defect is neutral at every Fermi level, with no level found in the gap. No positive state was found to be stable in the gap. No negative state was found to be stable in the gap.", "Counting from the valence-band top, the study from r²SCAN+rVV10's energies, in the same gap, has no level in the gap.", "At a charge of 0, it has 3 Te at 3.14 Å and 3 I at 3.20 Å, where Bi had 3 Te at 3.03 Å and 3 I at 3.28 Å.", "The remaining notes are on the crystal's structure and ground state.", "The crystal lies 10 meV per atom above another structure of this formula, one from the Materials Project in space group P3m1."]}, "run_times": {"this_property": ["Our DFT code, r²SCAN single point, 2 runs (6 atoms): 10 s (48 k-points) and 14 s (168 k-points) on 4 vCPUs (Intel Xeon).", "Our DFT code, r²SCAN single point with band energies, 4 runs (6 atoms): from 11 s (105 k-points, bands at 4 k-points) to 26 s (48 k-points, bands at 95 k-points) on 4 vCPUs (Intel Xeon), summing to 65 s.", "Our DFT code, HSE06 single point with band energies (6 atoms, 48 k-points, bands at 5 k-points): 60 s on 16 vCPUs (AMD EPYC).", "Our DFT code, r²SCAN DFPT Γ-point phonons, permittivity and Born charges with their ground state (6 atoms, 72 k-points, 270-point k-mesh for the density and further k-points of its own for the field's response): 55 s on 16 vCPUs (AMD EPYC).", "pydefect, finite-size charge corrections, 12 runs: 4 s each on 4 vCPUs (AMD EPYC), summing to 48 s.", "Its runs, timed or not, include those on the perfect crystal, and the semilocal search for the defect's structures."]}}